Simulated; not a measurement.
{"formula": "Ba3SnSb2O9", "space_group": "P-3m1", "property": "relaxed structure and formation energy", "method": {"name": "r²SCAN", "program": "dft", "known_error": "On oxides and halides in our tests, it missed measured formation enthalpies by 0.07 eV per atom and volumes by 1% on average. Its competing phases and elements may have used any of our builds. Put on one zero, their energies agreed within 0.13 meV per atom in nine of ten, but about one magnetic run in fifty ended in another state."}, "notes": ["The values with spin–orbit coupling rest on a further run, with no atom moved. All the others leave it out.", "The hull is built from a list of measured and predicted phases of these elements, in the same method. Most of those were relaxed by a learned potential and then loosely by DFT, which in a few left the potential's cell as it was.", "The states at the Fermi level are averaged over about 0.1 eV.", "A label such as Ba1 counts that element's sites, in the structure's order.", "Our list of phases has no other structure of this formula, so none was compared."], "caution": "Some of these results are doubtful; see the notes after them.", "values": {"formation_energy_eV_per_atom": -2.261, "energy_above_hull_meV_per_atom": 72, "cohesive_energy_eV_per_atom": 4.93, "band_gap_eV": 0.0, "states_at_fermi_level_per_eV_per_atom": 0.07, "unenhanced_sommerfeld_coefficient_mJ_per_K2_per_mol_of_atoms": 0.17, "density_g_per_cm3": 6.84, "volume_Å3_per_atom": 14.86, "magnetic_order": "none", "formation_energy_with_spin_orbit_eV_per_atom": -2.253, "band_gap_with_spin_orbit_eV": 0.0, "states_at_fermi_level_with_spin_orbit_per_eV_per_atom": 0.07, "dimensions_of_bonding": 3, "is_polar": false, "nearest_neighbours_Å": {"Sb–O": 2.1, "Sn–O": 2.1, "Ba–O": 2.96}, "neighbours": {"Ba1": "12 O (6 at 2.97 and 6 at 2.98 Å) [BaO₁₂ cuboctahedron]", "Ba2": "12 O (3 at 2.96 and 9 at 2.97 Å) [BaO₁₂ cuboctahedron]", "Sn": "6 O at 2.10 Å [SnO₆ octahedron]", "Sb": "6 O (3 at 2.10 and 3 at 2.11 Å) [SbO₆ octahedron]", "O1": "2 Sb at 2.11 Å (180° apart) and 4 Ba at 2.97 Å", "O2": "1 Sb at 2.10 Å, 1 Sn at 2.10 Å (Sb–O–Sn 180°) and 4 Ba (1 at 2.96, 2 at 2.97 and 1 at 2.98 Å)"}, "shortest_distances_of_other_pairs_Å": {"Ba–Sb": 3.62, "Ba–Sn": 3.64}, "lowest_mixture_of_other_formulas": [{"formula": "BaSnO3", "space_group": "Pm-3m", "share_of_atoms": 0.333, "formation_energy_eV_per_atom": -2.463, "structure_is_from": "the Materials Project"}, {"formula": "Ba2Sb2O5", "space_group": "Pnma", "share_of_atoms": 0.3, "formation_energy_eV_per_atom": -2.276, "structure_is_from": "the Materials Project"}, {"formula": "BaSb2O6", "space_group": "P-31m", "share_of_atoms": 0.2, "formation_energy_eV_per_atom": -2.075, "structure_is_from": "the Materials Project"}, {"formula": "Ba4Sb2O9", "space_group": "P6_3/m", "share_of_atoms": 0.167, "formation_energy_eV_per_atom": -2.485, "structure_is_by_analogy": true}], "energy_above_that_mixture_meV_per_atom": 72}, "structure": {"cell": {"a": 5.944, "c": 7.283}, "sites": [["Ba", "1a", 0, 0, 0], ["Ba", "2d", "1/3", "2/3", 0.3334], ["Sn", "1b", 0, 0, 0.5], ["Sb", "2d", "1/3", "2/3", 0.8305], ["O", "3e", 0.5, 0, 0], ["O", "6i", 0.1669, 0.8331, 0.6649]], "relaxed_in": "r²SCAN", "before_relaxation": {"source": "a calculated one from the Alexandria database", "space_group": "P-3m1", "cell": {"a": 6.014, "c": 7.364}, "sites": [["Ba", "1a", 0, 0, 0], ["Ba", "2d", "1/3", "2/3", 0.3338], ["Sn", "1b", 0, 0, 0.5], ["Sb", "2d", "1/3", "2/3", 0.8313], ["O", "3e", 0.5, 0, 0], ["O", "6i", 0.1675, 0.8325, 0.6662]]}}, "notes_on_the_results": {"notes": ["A learned potential took the relaxation's first steps, and DFT finished it. Its relaxation looked for no distortion of lower symmetry, except any that an order of spins or orbitals brings. A separate calculation of its harmonic phonons, in the same method, gave an imaginary mode. That may mean that the crystal would distort at 0 K, but in a metal or a magnet it can also be only an error of that calculation. These values are for the structure as given.", "Through its 12 O, Ba1 shares faces with 6 Ba, 2 Sn and 6 Sb, and corners with 12 Ba. Through its 12 O, Ba2 shares faces with 6 Ba, 3 Sn and 5 Sb, and corners with 12 Ba. Through its 6 O, Sn shares faces with 8 Ba, and corners with 6 Sb. Through its 6 O, Sb shares faces with 8 Ba, and corners with 3 Sn and 3 Sb (Sb–O–Sb 180°).", "The formation energy is relative to bcc Ba, grey Sn, rhombohedral Sb and O₂ molecules.", "No moments survive from a start with parallel spins.", "By the formula's charges, its Sb has a partly filled s shell, so in the real crystal those ions may split into two valences and open a gap. In our tests BaBiO₃, SrBiO₃ and BiO₂ were metals with one Bi site, but had gaps in lower forms with two."]}, "run_times": {"relaxation_and_ground_state": ["The learned potential PET-MAD, first guess at the structure, which DFT may not use (15 atoms): 20 s on 4 vCPUs (AMD EPYC).", "r²SCAN single point, 3 runs (15 atoms): from 10 s (100 k-points, light settings) to 24 s (4×4×4 k-mesh, spin-polarised) on 4 vCPUs (AMD EPYC), summing to 47 s.", "r²SCAN single point (15 atoms, 525 k-points): 12 s on 16 vCPUs (AMD EPYC).", "r²SCAN relaxation (15 atoms, 240 k-points, 7 steps): 13 s on 16 vCPUs (AMD EPYC).", "r²SCAN single point with band energies (15 atoms, 288 k-points, bands at 117 k-points): 15 s on 16 vCPUs (AMD EPYC).", "r²SCAN single point with density of states (15 atoms, 100 k-points, 800-point k-mesh for the density of states): 11 s on 16 vCPUs (AMD EPYC).", "r²SCAN+SOC single point with density of states (15 atoms, 100 k-points, 800-point k-mesh for the density of states): 31 s on 16 vCPUs (AMD EPYC).", "Together these used 26 vCPU-minutes."]}}